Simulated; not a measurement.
{"formula": "Pd9Au2Zn", "space_group": "P4/mmm", "property": "band gap", "method": {"name": "HSE06, without phonons or spin–orbit coupling", "program": "dft", "known_error": "In our tests HSE06 closed several narrow gaps, of up to 0.3 eV, and an optical one of 0.75 eV. A zero can also be false where the real crystal has a lower symmetry."}, "structure": {"cell": {"a": 3.937, "c": 11.761}, "sites": [["Pd", "1a", 0, 0, 0], ["Pd", "2e", 0, 0.5, 0.5], ["Pd", "2g", 0, 0, 0.3288], ["Pd", "4i", 0, 0.5, 0.1584], ["Au", "2h", 0.5, 0.5, 0.3297], ["Zn", "1c", 0.5, 0.5, 0]], "relaxed_in": "r²SCAN", "starting_structure": "a calculated one from the Alexandria database"}, "values": {"band_gap_eV": 0.0, "band_gap_with_spin_orbit_eV": null}, "ground_state": {"method": "r²SCAN", "program": "dft", "energy_above_hull_meV_per_atom": 7, "band_gap_eV": 0.0, "band_gap_with_spin_orbit_eV": 0.0, "magnetic_order": "none"}, "notes_on_the_results": {"notes": ["HSE06 with spin–orbit coupling wasn't run, since so plain a metal would have no gap with it either."]}, "run_times": {"this_property": ["HSE06 single point with band energies (12 atoms, 147 k-points, bands at 14 k-points): 58 s on 16 vCPUs (AMD EPYC)."]}}